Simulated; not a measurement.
{"formula": "Nd2Zr2O7", "space_group": "Fd-3m", "property": "relaxed structure and ground state", "method": {"name": "PBEsol", "program": "our DFT code", "in_general": "The crystal is relaxed with density functional theory in our DFT code, a plane-wave PAW code, using PBEsol, a GGA functional, with spin. DFT starts from a learned potential's guess (PET-MAD or PET-OMat) where that lies near the starting structure, and from the starting structure too where the guess goes far. A few collinear magnetic orders are tried wherever a moment survives, and the relaxation keeps the starting symmetry unless such an order lowers it. All this is at 0 K, for perfectly ordered crystals, without zero-point energy, spin–orbit coupling, a Hubbard U or long-range dispersion forces.", "caveats": ["Holding 4f in the core can leave false steps in formation energy against La and Lu, which keep it in the valence. We haven't measured them in PBEsol. A frozen 4f shell overstates the lanthanides' contraction. In our r²SCAN tests against measured cells, insulators' volumes were typically 2% too large with Pr or Nd and 1 to 2% too small with Dy to Tm, against 0.5% too large with Y, La or Lu.", "Our PAW files hold the 4f electrons of Nd in the core, as those of a trivalent ion, so its 4f moments and levels are left out unless a method treats that shell by name."]}, "notes": ["Nd is calculated as trivalent, with its 4f electrons held in the core, so their moment and levels are left out. Its PAW file is pslibrary's, regenerated by Quantum ESPRESSO 7.5's atomic code with an added f projector that was set by agreement with VASP.", "Holding 4f in the core can leave false steps in formation energy against La and Lu, which keep it in the valence. We haven't measured them in PBEsol. A frozen 4f shell overstates the lanthanides' contraction. In our r²SCAN tests against measured cells, insulators' volumes were typically 2% too large with Pr or Nd and 1 to 2% too small with Dy to Tm, against 0.5% too large with Y, La or Lu."], "structure": {"origin_choice": 2, "cell": {"a": 10.645}, "sites": [["Nd", "16c", 0, 0, 0], ["Zr", "16d", 0.5, 0.5, 0.5], ["O", "8a", 0.125, 0.125, 0.125], ["O", "48f", 0.4147, 0.125, 0.125]], "relaxed_in": "PBEsol", "starting_structure": "a measured one from the Crystallography Open Database", "before_relaxation": {"space_group": "Fd-3m", "origin_choice": 2, "cell": {"a": 10.684}, "sites": [["Nd", "16c", 0, 0, 0], ["Zr", "16d", 0.5, 0.5, 0.5], ["O", "8a", 0.125, 0.125, 0.125], ["O", "48f", 0.4154, 0.125, 0.125]]}}, "values": {"volume_Å3_per_atom": 13.71, "density_g_per_cm3": 6.42, "formation_energy_eV_per_atom": -3.502, "band_gap_eV": 3.45, "least_direct_gap_eV": 3.45, "magnetic_order_without_4f_moments": "none"}, "measured": ["Measured at an unlisted temperature: a = 10.684 Å (Physica Status Solidi, Sectio B: Basic Research 101, 765, 1980; COD 1530978). The relaxed volume is 1.1% smaller. In the measured cell, the relaxed fractional coordinates put every atom within 0.01 Å of its measured place."], "notes_on_the_results": {"notes": ["Relaxed Nd₂Zr₂O₇: space group Fd-3m, 22 atoms in the primitive cell, 13.71 Å³ per atom, 6.42 g/cm³", "Neighbours: Nd has 8 O (2 at 2.30 and 6 at 2.57 Å). Zr has 6 O at 2.09 Å [ZrO₆ octahedron, angles 82 to 98°]. O1 has 4 Nd at 2.30 Å. O2 has 2 Zr at 2.09 Å (129° apart) and 2 Nd at 2.57 Å. The shortest Nd–Nd distance is 3.76 Å, Nd–Zr 3.76 Å and Zr–Zr 3.76 Å.", "Formation energy: −3.502 eV per atom, from double hcp Nd (space group P6_3/mmc), hcp Zr (space group P6_3/mmc) and O₂ molecules.", "Magnetism: no moments survive from a start with parallel spins. Nd's 4f moment is left out, since its 4f electrons are held in the core.", "Band gap (PBEsol): 3.45 eV, direct, at Γ. The valence bands are as high at X, to within 0.01 eV."]}, "run_times": {"this_calculation": ["The learned potential PET-OMat, first guess at the structure, which DFT may not use (22 atoms): 9 s on 4 vCPUs (AMD EPYC).", "Our DFT code, PBEsol single point, 2 runs (22 atoms): 8 s (3×3×3 k-mesh, spin-polarised) and 9 s (5×5×5 k-mesh) on 4 vCPUs (AMD EPYC).", "Our DFT code, PBEsol relaxation (22 atoms, 3×3×3 k-mesh, 4 steps): 22 s on 4 vCPUs (AMD EPYC).", "Our DFT code, PBEsol single point with band energies, 2 runs (22 atoms, 3×3×3 k-mesh): 6 s (bands at 5 k-points) and 10 s (bands at 20 k-points) on 4 vCPUs (AMD EPYC).", "Together these used 4.3 vCPU-minutes."]}}